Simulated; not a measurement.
{"formula": "DyCuS2", "space_group": "Pnma", "property": "infrared spectrum", "method": {"name": "r²SCAN, from the harmonic vibrations at Γ and the Born charges", "program": "our DFT code", "known_error": "In our tests of r²SCAN on 200 measured infrared and Raman lines of 41 crystals, half of the frequencies were within 1.6% and nine in ten within 7%, soft ones worst, but no intensity was compared with a measurement; none of those tests used our PAW files with 4f in the core."}, "notes": ["By symmetry, the optical modes are 8Ag + 4B1g + 8B2g + 4B3g, seen in Raman spectra alone; 7B1u + 3B2u + 7B3u, seen in infrared spectra alone; and 4Au, seen in neither.", "Only a few kinds of bond are examined in naming a mode's motion, so it may also stretch others.", "The lines are at their harmonic, transverse frequencies. Stability away from Γ wasn't calculated. Intensities are areas, averaged over directions and for a mole of the formula as it's written. A relative one has the largest as 100, and is null where symmetry forbids the line. Brackets give the direction of the field that is absorbed. Only the main shares of the kinetic energy are given.", "The remaining notes are on the crystal's structure and ground state.", "Dy is calculated as trivalent, with its 4f electrons held in the core, so their moment and levels are left out. Its PAW file is pslibrary's, regenerated with an added f projector that was set by agreement with VASP.", "r²SCAN puts Cu's and Ag's filled d levels too high, so such a compound's gap is typically 0.6 to 1.1 eV too narrow, and can close."], "values": {"infrared_active_lines": 17, "strongest_line_cm-1": 194, "its_intensity_km_per_mol": 525, "total_intensity_km_per_mol": 1471, "highest_polar_longitudinal_frequency_cm-1": 369, "lines": [{"frequency_cm-1": 34, "symmetry": "Au", "relative_intensity": null, "raman_active": false, "kinetic_energy": "Dy 54%, Cu 29%, S 18%"}, {"frequency_cm-1": 53, "symmetry": "Ag", "relative_intensity": null, "raman_active": true, "kinetic_energy": "Dy 66%, S 19%"}, {"frequency_cm-1": 62, "symmetry": "B3u (∥ a)", "relative_intensity": 0, "raman_active": false, "kinetic_energy": "Cu 45%, Dy 36%, S 19%"}, {"frequency_cm-1": 63, "symmetry": "B3g", "relative_intensity": null, "raman_active": true, "kinetic_energy": "Dy 84%"}, {"frequency_cm-1": 67, "symmetry": "B1g", "relative_intensity": null, "raman_active": true, "kinetic_energy": "Dy 81%"}, {"frequency_cm-1": 70, "symmetry": "B2u (∥ b)", "relative_intensity": 0, "raman_active": false, "kinetic_energy": "Cu 74%, Dy 23%"}, {"frequency_cm-1": 70, "symmetry": "Au", "relative_intensity": null, "raman_active": false, "kinetic_energy": "Cu 67%, Dy 29%"}, {"frequency_cm-1": 76, "symmetry": "B2g", "relative_intensity": null, "raman_active": true, "kinetic_energy": "Cu 59%, Dy 24%, S 17%"}, {"frequency_cm-1": 77, "symmetry": "B1u (∥ c)", "relative_intensity": 1, "raman_active": false, "kinetic_energy": "Cu 80%, S 17%"}, {"frequency_cm-1": 78, "symmetry": "Ag", "relative_intensity": null, "raman_active": true, "kinetic_energy": "Cu 57%, Dy 33%"}, {"frequency_cm-1": 81, "symmetry": "B1g", "relative_intensity": null, "raman_active": true, "kinetic_energy": "Cu 85%"}, {"frequency_cm-1": 82, "symmetry": "B3g", "relative_intensity": null, "raman_active": true, "kinetic_energy": "Cu 90%"}, {"frequency_cm-1": 86, "symmetry": "B2g", "relative_intensity": null, "raman_active": true, "kinetic_energy": "Cu 66%, Dy 25%"}, {"frequency_cm-1": 92, "symmetry": "Ag", "relative_intensity": null, "raman_active": true, "kinetic_energy": "Cu 82%"}, {"frequency_cm-1": 92, "symmetry": "B3u (∥ a)", "relative_intensity": 5, "raman_active": false, "kinetic_energy": "Cu 65%, Dy 28%"}, {"frequency_cm-1": 100, "symmetry": "B1u (∥ c)", "relative_intensity": 1, "raman_active": false, "kinetic_energy": "Dy 84%"}, {"frequency_cm-1": 105, "symmetry": "B2g", "relative_intensity": null, "raman_active": true, "kinetic_energy": "Dy 70%, Cu 22%"}, {"frequency_cm-1": 124, "symmetry": "B1u (∥ c)", "relative_intensity": 1, "raman_active": false, "kinetic_energy": "Cu 64%, Dy 32%"}, {"frequency_cm-1": 129, "symmetry": "B2g", "relative_intensity": null, "raman_active": true, "kinetic_energy": "Dy 67%, Cu 30%"}, {"frequency_cm-1": 140, "symmetry": "Ag", "relative_intensity": null, "raman_active": true, "kinetic_energy": "Dy 79%, Cu 16%"}, {"frequency_cm-1": 146, "symmetry": "B3u (∥ a)", "relative_intensity": 2, "raman_active": false, "kinetic_energy": "Dy 58%, Cu 40%"}, {"frequency_cm-1": 194, "symmetry": "B2u (∥ b)", "relative_intensity": 100, "raman_active": false, "kinetic_energy": "S 79%, Dy 18%", "motion": "stretches Cu–S"}, {"frequency_cm-1": 200, "symmetry": "Au", "relative_intensity": null, "raman_active": false, "kinetic_energy": "S 83%", "motion": "stretches Cu–S"}, {"frequency_cm-1": 205, "symmetry": "B3u (∥ a)", "relative_intensity": 49, "raman_active": false, "kinetic_energy": "S 77%, Cu 16%", "motion": "stretches Cu–S"}, {"frequency_cm-1": 213, "symmetry": "Ag", "relative_intensity": null, "raman_active": true, "kinetic_energy": "S 76%, Cu 19%", "motion": "stretches Cu–S"}, {"frequency_cm-1": 214, "symmetry": "B1u (∥ c)", "relative_intensity": 52, "raman_active": false, "kinetic_energy": "S 72%, Cu 17%", "motion": "stretches Cu–S"}, {"frequency_cm-1": 228, "symmetry": "B2g", "relative_intensity": null, "raman_active": true, "kinetic_energy": "S 93%"}, {"frequency_cm-1": 229, "symmetry": "B3g", "relative_intensity": null, "raman_active": true, "kinetic_energy": "S 89%"}, {"frequency_cm-1": 233, "symmetry": "Ag", "relative_intensity": null, "raman_active": true, "kinetic_energy": "S 92%"}, {"frequency_cm-1": 237, "symmetry": "B1g", "relative_intensity": null, "raman_active": true, "kinetic_energy": "S 91%"}, {"frequency_cm-1": 239, "symmetry": "B1u (∥ c)", "relative_intensity": 5, "raman_active": false, "kinetic_energy": "S 94%", "motion": "stretches Cu–S"}, {"frequency_cm-1": 240, "symmetry": "B3u (∥ a)", "relative_intensity": 8, "raman_active": false, "kinetic_energy": "S 87%", "motion": "stretches Cu–S"}, {"frequency_cm-1": 240, "symmetry": "B1g", "relative_intensity": null, "raman_active": true, "kinetic_energy": "S 93%", "motion": "stretches Cu–S"}, {"frequency_cm-1": 241, "symmetry": "B2g", "relative_intensity": null, "raman_active": true, "kinetic_energy": "S 82%, Cu 16%", "motion": "stretches Cu–S"}, {"frequency_cm-1": 241, "symmetry": "B3g", "relative_intensity": null, "raman_active": true, "kinetic_energy": "S 94%", "motion": "stretches Cu–S"}, {"frequency_cm-1": 241, "symmetry": "B2u (∥ b)", "relative_intensity": 4, "raman_active": false, "kinetic_energy": "S 96%"}, {"frequency_cm-1": 245, "symmetry": "Au", "relative_intensity": null, "raman_active": false, "kinetic_energy": "S 96%"}, {"frequency_cm-1": 251, "symmetry": "B3u (∥ a)", "relative_intensity": 4, "raman_active": false, "kinetic_energy": "S 90%"}, {"frequency_cm-1": 270, "symmetry": "B1u (∥ c)", "relative_intensity": 12, "raman_active": false, "kinetic_energy": "S 86%", "motion": "stretches Cu–S"}, {"frequency_cm-1": 315, "symmetry": "Ag", "relative_intensity": null, "raman_active": true, "kinetic_energy": "S 96%", "motion": "stretches Cu–S"}, {"frequency_cm-1": 316, "symmetry": "B2g", "relative_intensity": null, "raman_active": true, "kinetic_energy": "S 96%", "motion": "stretches Cu–S"}, {"frequency_cm-1": 323, "symmetry": "Ag", "relative_intensity": null, "raman_active": true, "kinetic_energy": "S 93%"}, {"frequency_cm-1": 326, "symmetry": "B1u (∥ c)", "relative_intensity": 13, "raman_active": false, "kinetic_energy": "S 95%"}, {"frequency_cm-1": 346, "symmetry": "B3u (∥ a)", "relative_intensity": 21, "raman_active": false, "kinetic_energy": "S 97%"}, {"frequency_cm-1": 368, "symmetry": "B2g", "relative_intensity": null, "raman_active": true, "kinetic_energy": "S 92%"}]}, "structure": {"cell": {"a": 13.418, "b": 3.94, "c": 6.237}, "sites": [["Dy", "4c", 0.1341, 0.25, 0.0013], ["Cu", "4c", 0.4567, 0.25, 0.1241], ["S", "4c", 0.2973, 0.25, 0.2564], ["S", "4c", 0.4608, 0.25, 0.7466]], "relaxed_in": "r²SCAN", "starting_structure": "a calculated one from the Materials Project"}, "ground_state": {"method": "r²SCAN", "program": "our DFT code", "energy_above_hull_meV_per_atom": 0, "magnetic_order_without_4f_moments": "none"}, "notes_on_the_results": {"notes": ["The Born charges, as means over directions and each element's atoms, are 4.19 for Dy, 0.62 for Cu and −2.41 for S. A line's dipole needn't follow from the mean Born charges, since their principal values run from −3.51 to −1.39 for S.", "The remaining notes are on the crystal's structure and ground state.", "The crystal's relaxation began in space group P2_12_12_1 with 16 atoms in the primitive cell, and ended within 0.03 Å of the higher symmetry of space group Pnma."]}, "run_times": {"this_property": ["Our DFT code, r²SCAN DFPT Γ-point phonons, permittivity and Born charges with their ground state (16 atoms, 48 k-points, 384-point k-mesh for the field's response in a reduced basis): 9.9 min on 16 vCPUs (Intel Xeon)."]}}